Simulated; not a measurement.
{"formula": "K3Ce(PO4)2", "space_group": "P2_1/m", "property": "magnetic ordering temperature, exchange couplings and magnons", "method": {"name": "r²SCAN+U (U = 1 eV on Ce) fit to collinear orders' energies, with a classical Monte Carlo", "program": "The DFT code and UppASD 6.0.2", "known_error": "Our tests had too few crystals with such spins to give its error."}, "notes": ["These values belong to the calculated collinear order, which may well not be the real one, and another order would have others.", "The couplings are from the energies of collinear orders, with the relaxed crystal held. 15 runs were made, in cells of up to 56 atoms. The k-meshes have 12 to 24 points.", "The remaining notes are on the crystal's structure and ground state.", "In our tests on UO₂, CeO₂ and CeF₃, the gap in r²SCAN+U was about 1 to 3 eV too narrow (against the measured gaps in Chen and Kaltsoyannis, J. Phys. Chem. C 126, 11426, 2022; Lukens et al., Chemical Science, 2023; and Itoh et al., Journal of Luminescence, 2009).", "r²SCAN+U can choose the wrong magnetic order, or give one to a crystal that really has none."], "caution": "The crystal's structure or ground state is in some doubt; see the notes after the results.", "values": {"curie_temperature_K": null}, "structure": {"cell": {"a": 7.457, "b": 5.662, "c": 9.615, "beta": 90.85}, "sites": [["K", "2e", 0.0089, 0.25, 0.1907], ["K", "2e", 0.3, 0.25, 0.9165], ["K", "2e", 0.8615, 0.25, 0.5939], ["Ce", "2e", 0.5086, 0.25, 0.2912], ["P", "2e", 0.3006, 0.25, 0.5743], ["P", "2e", 0.7382, 0.25, 0.9145], ["O", "2e", 0.2148, 0.25, 0.4268], ["O", "2e", 0.5059, 0.25, 0.5572], ["O", "2e", 0.6809, 0.25, 0.0687], ["O", "2e", 0.9415, 0.25, 0.901], ["O", "4f", 0.2423, 0.0271, 0.6546], ["O", "4f", 0.3414, 0.5275, 0.1578]], "relaxed_in": "r²SCAN+U (U = 1 eV on Ce)", "starting_structure": "a measured one from the Crystallography Open Database"}, "ground_state": {"method": "r²SCAN+U", "program": "dft", "energy_above_hull_meV_per_atom": 0, "magnetic_order": "ferromagnetic", "kind_of_order_is_decided_in_this_method": false}, "notes_on_the_results": {"notes": ["Because of the f moments of Ce, none of the figures below is given as a value.", "They are fitted to E = −Σ J e·e over pairs of unit vectors, so a positive J favours parallel spins. There are 6 couplings, out to 9.4 Å, which take in those of longer bonds. Of the couplings, 2 are too small to tell from none, and taken as none. The fit has no separate term for one bond within that reach. The fit misses the energies by 0.00 meV per spin, where those energies span 0.03 meV per spin. The spins are Ce 1.0 μB, by the orders' net moments. Spin–orbit coupling is left out, and the functional describes the f moments of Ce badly, so what follows may be far from the truth.", "No coupling reaches 0.01 meV, so its spins are as good as free, and there are no values.", "The remaining notes are on the crystal's structure and ground state.", "The magnetic order is undecided, since the lowest states are too close to rank with confidence."]}, "run_times": {"this_property": ["r²SCAN+U single point, 15 runs (spin-polarised): from 29 s (28 atoms, 24 k-points) to 1.8 min (56 atoms, 18 k-points) on 16 vCPUs (AMD EPYC), summing to 13 min."]}}